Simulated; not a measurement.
{"formula": "Na5Tb4Si4O16F", "space_group": "I-4", "property": "second-order optical susceptibility", "method": {"name": "r²SCAN perturbation theory to third order, for the electrons at low frequency with the ions held", "program": "Our DFT code, with our own scripts for the figures over directions", "known_error": "In our tests on 17 crystals with gaps over 1.5 eV in r²SCAN, a main entry was typically 15% from the one measured with infrared light and at worst 3 times it, in NaNO₂, and small entries were far rougher."}, "notes": ["The response has local fields but no excitons, and keeps r²SCAN's own gap, which is about 5.7 eV on its k-mesh, though a mesh can miss the band edges.", "d is half of χ⁽²⁾, in Voigt's notation with x, y and z along a, b and c. Symmetry, and Kleinman's at low frequency, gives the entries that aren't listed, and all change sign in the inverted crystal.", "A powder's d is Kurtz and Perry's root mean square over orientations, which ignores phase matching. The largest d is a size, without its sign.", "Miller's ratio is the powder's d over the cube of the mean linear susceptibility.", "The tests that give the known error had no compound of Tb.", "The remaining notes are on the crystal's structure and ground state.", "Tb is calculated as trivalent, with its 4f electrons held in the core, so their moment and levels are left out. Its PAW file is pslibrary's, regenerated with an added f projector that was set by agreement with VASP.", "Tb's filled 4f level can really lie above the anions' bands, and narrow the gap greatly.", "The gap in r²SCAN is usually too narrow, unless a real 4f level lies inside it."], "values": {"powder_d_pm_per_V": 0.12, "largest_d_with_pump_and_harmonic_polarised_alike_pm_per_V": 0.16, "light_polarised_for_that_d": "at θ = 55° from z and φ = 2° from x", "d_pm_per_V": {"d31": -0.14, "d14": -0.01}, "refractive_indices_for_light_polarised": {"across c": 1.721, "along c": 1.734}, "miller_ratio_pm_per_V": 0.015}, "structure": {"cell": {"a": 11.59, "c": 5.411}, "sites": [["Na", "2a", 0, 0, 0], ["Na", "8g", 0.0891, 0.3945, 0.4889], ["Tb", "8g", 0.1157, 0.8177, 0.4761], ["Si", "8g", 0.1036, 0.2471, 0.9891], ["O", "8g", 0.0339, 0.208, 0.7416], ["O", "8g", 0.0486, 0.1853, 0.2313], ["O", "8g", 0.1092, 0.3869, 0.0191], ["O", "8g", 0.2032, 0.7644, 0.0657], ["F", "2b", 0, 0, 0.5]], "relaxed_in": "r²SCAN", "starting_structure": "a calculated one from the Materials Project"}, "ground_state": {"method": "r²SCAN", "program": "our DFT code", "energy_above_hull_meV_per_atom": 0, "magnetic_order_without_4f_moments": "none"}, "run_times": {"this_property": ["Our DFT code, r²SCAN DFPT Raman tensors and χ⁽²⁾ with their ground state (30 atoms, 3×3×3 k-mesh, 4×4×4 k-mesh for the field's response in a reduced basis): 27 min on 16 vCPUs (Intel Xeon)."]}}